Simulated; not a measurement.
{"formula": "Cs2LiP", "space_group": "Cmcm", "property": "Bader charges", "method": {"name": "r²SCAN+rVV10, with Bader's analysis of the density", "program": "our DFT code", "known_error": "In our tests on over 100 crystals, our DFT code's and VASP's mean charges of an element differed by 0.01 e in the median, and by about 0.3 e at most, in perchlorates, where our DFT code's match a calculation with all the electrons."}, "notes": ["A Bader charge is not an oxidation state: in a salt it's usually smaller, and in an alloy it also counts how the atoms share the space.", "Our own script averages the atoms' charges, and gives any maximum of the density on a bond between two like atoms of a non-metal or metalloid to those atoms.", "The remaining notes are on the crystal's structure and ground state.", "The gap in r²SCAN+rVV10 is typically 20 to 30% too narrow, by our tests."], "structure": {"cell": {"a": 11.03, "b": 7.836, "c": 6.354}, "sites": [["Cs", "8g", 0.1671, 0.3578, 0.25], ["Li", "4a", 0, 0, 0], ["P", "4c", 0, 0.7726, 0.25]], "relaxed_in": "r²SCAN+rVV10", "starting_structure": "a calculated one from the Alexandria database"}, "values": {"mean_charges_e": {"Cs": 0.66, "Li": 0.84, "P": -2.16}, "mean_basin_volumes_Å3": {"Cs": 39.0, "Li": 4.6, "P": 54.7}}, "ground_state": {"method": "r²SCAN+rVV10", "program": "our DFT code", "energy_above_hull_meV_per_atom": 0, "magnetic_order": "none"}, "run_times": {"this_property": ["Our DFT code, r²SCAN+rVV10 single point with Bader charges (8 atoms, 144 k-points): 27 s on 4 vCPUs (Intel Xeon)."]}}